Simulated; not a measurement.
{"material": "amorphous SiO₂/largely crystalline HfO₂ with an oxide layer of Ta, at 3.6×10¹⁴ cations/cm²", "family": "thinner and thicker dipole layers between amorphous silica and largely crystalline hafnia", "design": {"dopant": "Ta", "codopant": null, "share": 50, "cations": 4}, "added_cations_1e14_per_cm2": {"Ta": 3.63}, "method": "Learned potentials made this structure. NEP89 quenched the two films, and PET-MAD relaxed them, and then, with every mass set to 25 u, melted the middle of the stack at 5000 K, held it at 3200 K for 4.5 ps, cooled it to 1400 K in 9 ps and then to 100 K, and relaxed it. r²SCAN at 500 eV (PAW, Γ point, dipole correction) then relaxed it for up to 12 steps, towards 0.12 eV/Å. Atoms tagged 0 stayed where the potentials put them, and those tagged 2 moved as one body. The undoped stacks' and crystalline oxides' values were calculated beforehand in the DFT code, with the same PAW files. A threshold shift is the vacuum step of a blank, which is the same stack with a layer of HfO₂, less this stack's. The blank's layer has as many cations as this one. What HSE06 adds to the blank is taken from a blank with eight. No cell was tested for whether bonds still join the silica to the hafnia.", "check_against_measurements": "At this dose the method failed its check. With La, Al and Y, mean shifts from the blank were 0.165 V off, where predicting no shift gives 0.166, though the three came out in the measured order. From the stack with no layer, which wasn't the check's zero, they were 0.05 V off. The measured values were interpolated or scaled from other doses, and the other elements and quantities are unchecked at this one. Measured with Ta alone, in other stacks: about +0.1 V from a cap of unknown dose (Sato et al., VLSI Symposium 2008).", "limits": "There is no silicon channel, gate metal or fixed charge, and the layer was put at the interface by hand. The potentials have no explicit long-range electrostatics. PET-MAD's energies favour large dipoles more than r²SCAN's do, so it probably exaggerates differences between layers. The slab's free faces can set its gap. The melt's height is fixed by an assumed volume for each oxide, which the added thickness mostly repeats.", "note": "This is one small glass. Its step scatters from glass to glass by 0.6 to 1.2 V, depending on the layer, so only the mean of many is a prediction. A state's shares are as the DFT code divides it among the atoms, and another division would give other shares.", "zero_of_the_shifts": "The blank only adds HfO₂ to HfO₂, which should shift nothing, yet its vacuum step lies 0.21 ± 0.05 V from that of the stack with no layer, for an unknown cause. So the zero of these shifts is unsure by about that much, and those from the blank were mostly more negative than the measured ones.", "threshold_shift_of_all_cells_V": {"mean": -0.264, "standard_error": 0.068, "cells": 128, "mean_from_the_stack_with_no_layer": -0.051}, "r2SCAN": {"vacuum_step_hafnia_less_silica_eV": -0.085, "slab_gap_eV": 4.007, "highest_filled_state_shares": {"O": 0.95, "Si": 0.0, "Hf": 0.05, "Ta": 0.0}, "lowest_empty_state_shares": {"O": 0.37, "Si": 0.01, "Hf": 0.22, "Ta": 0.39}, "threshold_shift_V": -0.579, "largest_force_left_eV_per_angstrom": 0.083, "dopants": {"Ta": {"effective_coordination_number": 4.83, "oxygen_bond_angstrom": 1.936, "share_of_its_oxygens_on_Si": 0.24, "share_of_its_oxygens_on_Hf": 0.71}}, "Si_O_Si_bridges": 41, "oxygens_on_one_Si": 13, "O_O_bonds": 0}, "structure_from_the_learned_potentials": {"cell_angstrom": [10.5, 10.5, 28.0], "elements": "O O O O O O O O O Si O O Si Si O Si Si Si O O O O O O O Si O O O O O Si O O O O O O O O O O Si Si Si O Si O O O Si O O O Si Si O O Si Si Si O Si O Si Si O O Si O Si Si O Hf O O Hf Hf Hf O O Hf Hf O O O O Hf O O O O Hf Hf Hf Hf Hf O O O O Hf Hf O O O Hf O Hf O O O Hf Hf O O Hf O O Hf O Hf O O O Hf Hf O O O O O O Hf O O O O O O O O O O O O O Ta Ta O O O O Ta Ta O O O", "tags": "01101110110101000101001000100111001000011100110111111101000100000100111121112212122111121122111111222112222212221121222222121221111122122212111111111111111111", "positions_angstrom": [[2.528, 2.356, 7.808], [1.137, 7.358, 13.728], [8.523, 1.077, 12.98], [9.384, 2.866, 5.536], [2.785, 0.555, 11.401], [3.61, 5.204, 14.343], [5.422, 5.85, 12.006], [5.701, 1.542, 8.194], [4.117, 2.386, 10.234], [2.831, 7.165, 9.793], [9.777, 0.232, 5.805], [2.411, 6.059, 10.865], [1.121, 2.605, 8.582], [9.747, 1.44, 12.02], [4.651, 5.591, 5.266], [5.046, 5.304, 8.42], [5.757, 1.38, 6.581], [10.095, 9.9, 9.723], [10.267, 6.33, 7.621], [6.094, 7.41, 14.721], [6.161, 8.542, 7.923], [0.676, 4.146, 8.426], [2.311, 9.615, 13.626], [8.3, 8.687, 6.254], [2.06, 7.514, 8.406], [2.782, 2.344, 6.19], [3.863, 10.487, 9.144], [6.246, 7.569, 5.48], [6.214, 5.723, 7.388], [9.573, 8.559, 10.464], [1.197, 10.039, 9.48], [0.825, 8.952, 13.878], [2.756, 3.814, 5.502], [6.211, 10.37, 6.106], [5.984, 0.626, 10.769], [10.495, 1.789, 7.741], [9.468, 9.701, 8.26], [2.093, 6.323, 6.097], [4.251, 1.66, 5.968], [2.925, 8.526, 10.628], [1.44, 2.332, 10.12], [5.514, 8.708, 10.559], [6.706, 8.83, 6.426], [8.045, 3.649, 6.122], [8.988, 8.432, 11.987], [5.026, 9.771, 12.934], [3.29, 5.213, 6.084], [6.9, 6.654, 9.902], [2.597, 3.127, 12.366], [4.467, 6.827, 9.124], [3.816, 9.024, 13.784], [5.577, 4.502, 9.679], [9.62, 0.696, 10.573], [7.519, 4.483, 11.546], [1.117, 7.121, 7.135], [6.07, 9.758, 11.675], [1.428, 1.684, 5.541], [7.371, 4.934, 5.294], [9.78, 4.975, 8.387], [2.745, 2.17, 11.104], [6.162, 5.963, 5.783], [6.855, 2.518, 6.145], [9.676, 9.382, 6.689], [8.59, 4.231, 7.562], [10.389, 1.69, 6.109], [5.904, 7.804, 9.341], [3.717, 4.89, 7.614], [0.492, 8.458, 6.444], [2.658, 10.048, 10.154], [9.492, 5.341, 9.909], [4.954, 1.147, 9.59], [6.413, 5.347, 10.83], [3.517, 9.139, 22.734], [9.396, 5.011, 11.804], [7.1, 2.801, 18.186], [0.041, 5.81, 18.948], [1.768, 2.739, 22.304], [1.768, 7.988, 22.302], [8.65, 6.398, 18.364], [7.02, 6.698, 22.67], [10.386, 2.803, 18.637], [3.517, 5.324, 21.204], [5.268, 7.987, 22.302], [10.127, 2.525, 14.871], [9.851, 3.063, 11.921], [3.94, 7.958, 18.21], [9.187, 0.726, 16.938], [0.021, 0.074, 21.203], [8.115, 5.059, 16.896], [5.076, 5.203, 16.891], [0.016, 3.889, 22.728], [5.267, 9.454, 20.914], [1.512, 1.705, 18.649], [5.46, 1.405, 18.486], [5.26, 6.478, 18.548], [8.593, 1.082, 14.966], [2.291, 6.027, 12.95], [7.077, 0.4, 19.112], [0.019, 6.7, 22.67], [3.519, 1.449, 22.676], [1.768, 4.203, 20.912], [6.228, 8.872, 16.127], [3.291, 9.65, 17.358], [8.77, 9.458, 20.91], [1.77, 1.476, 20.722], [8.771, 6.729, 20.716], [8.768, 2.737, 22.297], [0.019, 9.141, 22.728], [8.771, 1.682, 18.635], [7.015, 3.888, 22.723], [5.265, 1.475, 20.716], [7.019, 1.448, 22.667], [10.448, 9.601, 17.238], [1.887, 6.582, 18.494], [5.268, 6.726, 20.719], [4.13, 9.125, 15.404], [5.266, 2.738, 22.297], [8.767, 4.206, 20.909], [8.774, 1.478, 20.714], [0.017, 5.323, 21.202], [1.77, 6.725, 20.719], [7.018, 0.071, 21.201], [10.474, 0.195, 19.097], [3.518, 3.89, 22.73], [9.298, 8.092, 17.671], [7.017, 5.323, 21.202], [3.518, 0.072, 21.208], [2.682, 3.154, 17.981], [10.13, 9.248, 12.81], [6.328, 4.613, 14.642], [2.276, 5.549, 16.817], [1.72, 0.436, 17.088], [1.771, 9.452, 20.91], [8.769, 7.99, 22.298], [3.528, 0.468, 19.0], [3.518, 6.698, 22.674], [0.018, 1.448, 22.674], [5.266, 4.204, 20.908], [1.574, 8.417, 17.715], [7.018, 9.139, 22.727], [2.334, 3.072, 15.155], [0.197, 9.466, 15.259], [3.51, 5.532, 19.155], [7.572, 9.881, 15.256], [0.652, 4.803, 13.202], [4.946, 2.757, 16.864], [7.53, 9.188, 12.071], [3.337, 4.024, 16.495], [6.692, 3.894, 16.496], [0.682, 1.251, 12.827], [6.693, 7.614, 17.601], [3.806, 7.468, 13.285], [5.267, 10.379, 17.209], [5.314, 5.961, 13.916], [1.022, 2.928, 13.748], [8.924, 6.883, 12.398], [6.968, 5.538, 19.172], [7.341, 2.441, 15.522]]}, "structure_after_r2SCAN": {"cell_angstrom": [10.5, 10.5, 28.0], "elements": "O O O O O O O O O Si O O Si Si O Si Si Si O O O O O O O Si O O O O O Si O O O O O O O O O O Si Si Si O Si O O O Si O O O Si Si O O Si Si Si O Si O Si Si O O Si O Si Si O Hf O O Hf Hf Hf O O Hf Hf O O O O Hf O O O O Hf Hf Hf Hf Hf O O O O Hf Hf O O O Hf O Hf O O O Hf Hf O O Hf O O Hf O Hf O O O Hf Hf O O O O O O Hf O O O O O O O O O O O O O Ta Ta O O O O Ta Ta O O O", "tags": "01101110110101000101001000100111001000011100110111111101000100000100111121112212122111121122111111222112222212221121222222121221111122122212111111111111111111", "positions_angstrom": [[2.528, 2.356, 7.808], [1.085, 7.413, 13.683], [8.422, 1.163, 12.864], [9.384, 2.866, 5.536], [2.783, 0.567, 11.385], [3.587, 5.25, 14.267], [5.422, 5.93, 11.966], [5.701, 1.542, 8.194], [4.094, 2.404, 10.216], [2.84, 7.173, 9.786], [9.777, 0.232, 5.805], [2.403, 6.064, 10.84], [1.121, 2.605, 8.582], [9.698, 1.473, 11.964], [4.651, 5.591, 5.266], [5.046, 5.304, 8.42], [5.757, 1.38, 6.581], [10.072, 9.892, 9.727], [10.267, 6.33, 7.621], [6.053, 7.564, 14.619], [6.161, 8.542, 7.923], [0.676, 4.146, 8.426], [2.247, 9.667, 13.514], [8.3, 8.687, 6.254], [2.06, 7.514, 8.406], [2.782, 2.344, 6.19], [3.832, 10.508, 9.121], [6.246, 7.569, 5.48], [6.214, 5.723, 7.388], [9.493, 8.553, 10.427], [1.176, 10.006, 9.507], [0.771, 9.008, 13.797], [2.756, 3.814, 5.502], [6.211, 10.37, 6.106], [5.969, 0.646, 10.734], [10.495, 1.789, 7.741], [9.468, 9.701, 8.26], [2.093, 6.323, 6.097], [4.251, 1.66, 5.968], [2.944, 8.535, 10.612], [1.421, 2.304, 10.108], [5.512, 8.721, 10.534], [6.706, 8.83, 6.426], [8.045, 3.649, 6.122], [8.924, 8.444, 11.956], [4.964, 9.83, 12.871], [3.29, 5.213, 6.084], [6.904, 6.646, 9.875], [2.546, 3.142, 12.336], [4.47, 6.831, 9.112], [3.747, 9.088, 13.702], [5.564, 4.502, 9.68], [9.593, 0.713, 10.524], [7.495, 4.468, 11.526], [1.117, 7.121, 7.135], [6.039, 9.789, 11.648], [1.428, 1.684, 5.541], [7.371, 4.934, 5.294], [9.78, 4.975, 8.387], [2.727, 2.177, 11.092], [6.162, 5.963, 5.783], [6.855, 2.518, 6.145], [9.676, 9.382, 6.689], [8.59, 4.231, 7.562], [10.389, 1.69, 6.109], [5.91, 7.802, 9.338], [3.717, 4.89, 7.614], [0.492, 8.458, 6.444], [2.648, 10.052, 10.148], [9.478, 5.353, 9.901], [4.927, 1.162, 9.576], [6.403, 5.357, 10.822], [3.422, 9.316, 22.561], [9.354, 5.038, 11.796], [7.02, 2.975, 18.053], [-0.045, 5.977, 18.784], [1.673, 2.915, 22.13], [1.674, 8.164, 22.128], [8.562, 6.562, 18.216], [6.925, 6.875, 22.497], [10.294, 2.964, 18.453], [3.422, 5.5, 21.03], [5.173, 8.163, 22.129], [9.978, 2.687, 14.745], [9.87, 3.094, 11.843], [3.849, 8.146, 18.113], [9.103, 0.878, 16.771], [-0.073, 0.25, 21.03], [8.075, 5.209, 16.75], [5.015, 5.418, 16.672], [-0.079, 4.066, 22.554], [5.172, 9.63, 20.741], [1.422, 1.878, 18.481], [5.372, 1.574, 18.335], [5.168, 6.664, 18.397], [8.438, 1.254, 14.86], [2.254, 6.084, 12.925], [6.983, 0.564, 18.934], [-0.076, 6.876, 22.497], [3.424, 1.626, 22.503], [1.674, 4.379, 20.739], [6.139, 9.04, 16.018], [3.197, 9.817, 17.228], [8.675, 9.634, 20.737], [1.675, 1.653, 20.549], [8.676, 6.905, 20.543], [8.673, 2.913, 22.123], [-0.076, 9.318, 22.554], [8.688, 1.843, 18.472], [6.92, 4.064, 22.55], [5.17, 1.651, 20.543], [6.924, 1.624, 22.494], [10.362, 9.752, 17.104], [1.794, 6.747, 18.334], [5.173, 6.902, 20.545], [4.04, 9.21, 15.311], [5.171, 2.914, 22.124], [8.672, 4.383, 20.736], [8.679, 1.654, 20.541], [-0.077, 5.499, 21.028], [1.676, 6.901, 20.545], [6.923, 0.248, 21.028], [10.379, 0.364, 18.931], [3.423, 4.067, 22.556], [9.208, 8.252, 17.519], [6.922, 5.5, 21.028], [3.423, 0.249, 21.034], [2.57, 3.345, 17.842], [10.088, 9.278, 12.715], [6.392, 4.768, 14.5], [2.186, 5.741, 16.636], [1.634, 0.604, 16.926], [1.676, 9.628, 20.737], [8.674, 8.166, 22.125], [3.439, 0.647, 18.841], [3.423, 6.874, 22.5], [-0.076, 1.625, 22.5], [5.171, 4.381, 20.734], [1.489, 8.589, 17.587], [6.924, 9.316, 22.554], [2.213, 3.194, 15.079], [0.138, 9.556, 15.148], [3.428, 5.685, 18.966], [7.477, 10.025, 15.127], [0.604, 4.875, 13.123], [4.847, 2.98, 16.771], [7.486, 9.215, 12.062], [3.241, 4.206, 16.355], [6.616, 4.082, 16.396], [0.602, 1.265, 12.814], [6.621, 7.796, 17.487], [3.745, 7.531, 13.215], [5.164, 10.58, 17.03], [5.292, 6.079, 13.874], [0.927, 2.991, 13.667], [8.842, 6.9, 12.376], [6.86, 5.686, 18.992], [7.161, 2.569, 15.415]]}, "run_times": ["melt and quench of 2 cells with the learned potential PET-MAD, 64 runs (158 atoms): 1,997 to 5,531 s each on 4 vCPUs (AMD EPYC, Intel Xeon).", "r²SCAN relaxation, 128 runs (158 atoms): 118 to 1,079 s each on 16 vCPUs (AMD EPYC, Intel Xeon).", "HSE06 single point, 4 runs (158 atoms): 459 to 984 s each on 16 vCPUs (AMD EPYC, Intel Xeon)."]}